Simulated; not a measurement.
{"material": "TiN(001) on Ti₂N(101) (anti-rutile structure)", "family": "metal films on conducting carbides and nitrides", "design": {"metal": "TiN(001)", "substrate": "Ti2N(101)"}, "interface": "TiN(001) on Ti₂N(101) (anti-rutile structure)", "metal_structure": "rock salt", "model": "A clean film on a clean face, at 0 K. It is strained to a common cell with at least six of its atoms to a layer, and never to a smaller one or a multiple of that, even where the two lattices match, so it usually meets the face at many different sites. The work of adhesion is the work to part them, or twice the metal's surface energy if that is less. The contact angle follows from it by the Young–Dupré equation.", "method": "r²SCAN+rVV10 with PAW at 450 eV, in the DFT code. The learned potential PET-MAD searched for the face's reconstruction and the film's placing, and DFT relaxed the lowest that it found, with the ceramic's lower half held and the film's outer layers rigid. There is no dipole correction. Each material's crystal and surface energy, and an insulator's band edges, were calculated once beforehand, and aren't among this design's timed runs.", "check_against_measurements": {"summary": "The work of adhesion was compared with published wetting, mostly read at second hand (Samsonov 1980, Xiao 1996, Nicholas 1998, Frage 2002, and others). Nearly all is of liquid drops, whose works were divided by 0.78, the median ratio of the liquids' measured tensions to the calculated surface energies. Only six pairs on these crystals were scored, too few for a verdict. Changes between Ag, Cu, Co and Ni on TiN were 0.89 J/m² off, against 1.68 for predicting none. The one change of substrate was 2.7 J/m² off, against a single doubtful angle for Co on ZrN, so the least change is supported only for a change of metal. On TiN and TiC, Ag, Cu, Co and Sn came out 0.5 to 1.2 J/m² too high. Pairs that reacted in the laboratory or were disputed were left out, though some are allowed here, such as Co on TiC. The angle was not scored, and the height is unchecked. Those six are all on the rock salt structure. Two that were found later, Cu on Mo₂C and Ag on Ti₂SnC, were missed by 0.1 and 0.2 J/m². The second was calculated to wet fully, so its value is just twice silver's surface energy. The other structures are unchecked, as are films of Sb, Bi and compounds.", "properties": {"work of adhesion": {"bar": "missed, with an error in a change of 1.30 J/m² where at most 0.45 was allowed, on 4 independent changes where 8 were needed", "least_change_taken_as_resolved": "1.5 J/m²"}}}, "warnings": ["The film is perfectly ordered, and none of its elements is let gather at a face. Its contact angle is only formal."], "work_of_adhesion_J_per_m2": 2.78, "work_to_part_J_per_m2": 2.78, "work_to_part_before_sides_relax_J_per_m2": 3.69, "work_to_part_by_PET_MAD_J_per_m2": 2.14, "contact_angle_degrees": 56, "metal_surface_energy_J_per_m2": 1.78, "ceramic_surface_energy_mean_of_both_faces_J_per_m2": 2.99, "first_layer_above_highest_ceramic_atom_angstrom": 1.93, "first_layer_to_nearest_ceramic_atom": {"N–Ti": {"least_angstrom": 2.01, "mean_angstrom": 2.43}, "N–N": {"least_angstrom": 2.92, "mean_angstrom": 3.04}, "Ti–Ti": {"least_angstrom": 2.63, "mean_angstrom": 2.77}, "Ti–N": {"least_angstrom": 2.32, "mean_angstrom": 2.88}}, "in_the_top_angstrom_of_a_cell_of_the_bare_face": "2 Ti and 2 N", "area_angstrom2": 85.3, "film_principal_strains": [-0.0109, -0.0333], "angle_as_laid_between_film_shortest_in_plane_bond_and_face_shortest_repeat_degrees": 44.3, "k_mesh": [5, 2, 1], "crystals": ["Ti₂N is indexed in P42/mnm, with a = 4.925 Å, c = 3.019 Å, as DFT relaxed it. It started from the Crystallography Open Database's entry 1100031, which PET-MAD relaxed first."], "structure_relaxed_by_PET_MAD": {"cell_angstrom": [[-5.776, 0.0, 0.0], [0.0, -14.775, 0.0], [0.0, 0.0, 28.375]], "elements": ["Ti", "Ti", "Ti", "Ti", "Ti", "Ti", "N", "N", "N", "N", "N", "N", "Ti", "Ti", "Ti", "Ti", "Ti", "Ti", "Ti", "Ti", "Ti", "Ti", "Ti", "Ti", "N", "N", "N", "N", "N", "N", "Ti", "Ti", "Ti", "Ti", "Ti", "Ti", "Ti", "Ti", "Ti", "Ti", "Ti", "Ti", "N", "N", "N", "N", "N", "N", "Ti", "Ti", "Ti", "Ti", "Ti", "Ti", "Ti", "Ti", "Ti", "Ti", "Ti", "Ti", "N", "N", "N", "N", "N", "N", "Ti", "Ti", "Ti", "Ti", "Ti", "Ti", "Ti", "Ti", "Ti", "Ti", "Ti", "Ti", "Ti", "Ti", "Ti", "Ti", "N", "N", "N", "N", "N", "N", "N", "N", "N", "N", "Ti", "Ti", "Ti", "Ti", "Ti", "Ti", "Ti", "Ti", "Ti", "Ti", "N", "N", "N", "N", "N", "N", "N", "N", "N", "N", "Ti", "Ti", "Ti", "Ti", "Ti", "Ti", "Ti", "Ti", "Ti", "Ti", "N", "N", "N", "N", "N", "N", "N", "N", "N", "N", "Ti", "Ti", "Ti", "Ti", "Ti", "Ti", "Ti", "Ti", "Ti", "Ti", "N", "N", "N", "N", "N", "N", "N", "N", "N", "N"], "positions_angstrom": [[-4.244, -6.443, 5.503], [-4.244, -1.518, 5.503], [-4.244, -11.368, 5.503], [-1.361, -5.875, 5.5], [-1.361, -0.95, 5.5], [-1.361, -10.8, 5.5], [-0.214, -7.443, 5.941], [-0.214, -2.518, 5.941], [-0.214, -12.368, 5.941], [-3.103, -9.793, 5.941], [-3.103, -4.868, 5.941], [-3.103, -14.718, 5.941], [-1.957, -8.294, 6.743], [-1.957, -3.369, 6.743], [-1.957, -13.219, 6.743], [-4.846, -8.944, 6.745], [-4.846, -4.019, 6.745], [-4.846, -13.869, 6.745], [-0.134, -6.412, 7.863], [-0.134, -1.486, 7.863], [-0.134, -11.336, 7.863], [-3.022, -5.902, 7.863], [-3.022, -0.977, 7.863], [-3.022, -10.827, 7.863], [-1.834, -7.395, 8.602], [-1.834, -2.47, 8.602], [-1.834, -12.32, 8.602], [-4.722, -9.843, 8.602], [-4.722, -4.918, 8.602], [-4.722, -14.768, 8.602], [-3.486, -8.388, 9.362], [-3.486, -3.463, 9.362], [-3.486, -13.313, 9.362], [-0.598, -8.849, 9.362], [-0.598, -3.924, 9.362], [-0.598, -13.774, 9.362], [-1.752, -6.404, 10.438], [-1.765, -1.464, 10.391], [-1.751, -11.322, 10.44], [-4.639, -5.913, 10.441], [-4.654, -0.997, 10.392], [-4.642, -10.832, 10.436], [-3.4, -7.377, 11.212], [-3.417, -2.452, 11.148], [-3.409, -12.31, 11.182], [-0.513, -9.857, 11.21], [-0.52, -4.924, 11.183], [-0.53, -0.007, 11.147], [-5.092, -8.35, 11.959], [-5.074, -3.442, 11.929], [-5.074, -13.314, 11.905], [-2.204, -8.886, 11.959], [-2.186, -3.921, 11.906], [-2.185, -13.791, 11.93], [-3.301, -6.402, 13.066], [-3.342, -1.48, 12.958], [-3.315, -11.385, 13.04], [-0.426, -5.847, 13.043], [-0.454, -0.977, 12.957], [-0.414, -10.834, 13.063], [-5.042, -7.284, 13.913], [-5.016, -2.358, 13.763], [-5.009, -12.356, 13.749], [-2.153, -9.952, 13.91], [-2.122, -4.875, 13.752], [-2.128, -0.098, 13.762], [-0.889, -8.45, 14.417], [-0.874, -3.377, 14.363], [-0.848, -13.468, 14.449], [-3.775, -8.786, 14.417], [-3.737, -3.765, 14.447], [-3.761, -13.851, 14.366], [-8.039, -24.935, 16.394], [-8.063, -21.834, 16.523], [-8.032, -18.962, 16.687], [-8.0, -15.939, 15.756], [-8.08, -27.806, 16.674], [-10.949, -24.956, 16.521], [-10.928, -21.852, 16.396], [-10.969, -18.984, 16.672], [-10.888, -16.071, 15.76], [-10.92, -27.83, 16.69], [-9.506, -23.405, 16.428], [-9.491, -20.359, 16.384], [-9.481, -17.493, 16.367], [-9.49, -14.537, 16.346], [-9.5, -26.384, 16.508], [-6.618, -23.382, 16.429], [-6.613, -20.405, 16.509], [-6.604, -17.475, 16.346], [-6.594, -14.52, 16.367], [-6.602, -26.431, 16.384], [-9.497, -26.346, 18.657], [-9.501, -23.397, 18.535], [-9.504, -20.432, 18.627], [-9.501, -17.435, 18.584], [-9.499, -14.58, 18.618], [-6.615, -26.355, 18.627], [-6.613, -23.39, 18.534], [-6.609, -20.44, 18.657], [-6.609, -17.43, 18.613], [-6.614, -14.575, 18.589], [-8.051, -24.872, 18.567], [-8.059, -21.923, 18.602], [-8.057, -18.934, 18.672], [-8.055, -16.007, 18.615], [-8.055, -27.851, 18.67], [-10.947, -24.866, 18.602], [-10.94, -21.917, 18.567], [-10.943, -18.937, 18.669], [-10.943, -16.006, 18.613], [-10.945, -27.853, 18.673], [-8.054, -24.871, 20.762], [-8.054, -21.916, 20.762], [-8.054, -18.961, 20.762], [-8.054, -16.006, 20.762], [-8.054, -27.826, 20.762], [-10.942, -24.871, 20.762], [-10.942, -21.916, 20.762], [-10.942, -18.961, 20.762], [-10.942, -16.006, 20.762], [-10.942, -27.826, 20.762], [-9.498, -23.393, 20.762], [-9.498, -20.438, 20.762], [-9.498, -17.483, 20.762], [-9.498, -14.528, 20.762], [-9.498, -26.348, 20.762], [-6.61, -23.393, 20.762], [-6.61, -20.438, 20.762], [-6.61, -17.483, 20.762], [-6.61, -14.528, 20.762], [-6.61, -26.348, 20.762], [-9.498, -26.348, 22.874], [-9.498, -23.393, 22.874], [-9.498, -20.438, 22.874], [-9.498, -17.483, 22.874], [-9.498, -14.528, 22.874], [-6.61, -26.348, 22.874], [-6.61, -23.393, 22.874], [-6.61, -20.438, 22.874], [-6.61, -17.483, 22.874], [-6.61, -14.528, 22.874], [-8.054, -24.871, 22.874], [-8.054, -21.916, 22.874], [-8.054, -18.961, 22.874], [-8.054, -16.006, 22.874], [-8.054, -27.826, 22.874], [-10.942, -24.871, 22.874], [-10.942, -21.916, 22.874], [-10.942, -18.961, 22.874], [-10.942, -16.006, 22.874], [-10.942, -27.826, 22.874]]}, "structure_relaxed_by_DFT": {"cell_angstrom": [[-5.776, 0.0, 0.0], [0.0, -14.775, 0.0], [0.0, 0.0, 28.375]], "elements": ["Ti", "Ti", "Ti", "Ti", "Ti", "Ti", "N", "N", "N", "N", "N", "N", "Ti", "Ti", "Ti", "Ti", "Ti", "Ti", "Ti", "Ti", "Ti", "Ti", "Ti", "Ti", "N", "N", "N", "N", "N", "N", "Ti", "Ti", "Ti", "Ti", "Ti", "Ti", "Ti", "Ti", "Ti", "Ti", "Ti", "Ti", "N", "N", "N", "N", "N", "N", "Ti", "Ti", "Ti", "Ti", "Ti", "Ti", "Ti", "Ti", "Ti", "Ti", "Ti", "Ti", "N", "N", "N", "N", "N", "N", "Ti", "Ti", "Ti", "Ti", "Ti", "Ti", "Ti", "Ti", "Ti", "Ti", "Ti", "Ti", "Ti", "Ti", "Ti", "Ti", "N", "N", "N", "N", "N", "N", "N", "N", "N", "N", "Ti", "Ti", "Ti", "Ti", "Ti", "Ti", "Ti", "Ti", "Ti", "Ti", "N", "N", "N", "N", "N", "N", "N", "N", "N", "N", "Ti", "Ti", "Ti", "Ti", "Ti", "Ti", "Ti", "Ti", "Ti", "Ti", "N", "N", "N", "N", "N", "N", "N", "N", "N", "N", "Ti", "Ti", "Ti", "Ti", "Ti", "Ti", "Ti", "Ti", "Ti", "Ti", "N", "N", "N", "N", "N", "N", "N", "N", "N", "N"], "positions_angstrom": [[-4.244, -6.443, 5.503], [-4.244, -1.518, 5.503], [-4.244, -11.368, 5.503], [-1.361, -5.875, 5.5], [-1.361, -0.95, 5.5], [-1.361, -10.8, 5.5], [-0.214, -7.443, 5.941], [-0.214, -2.518, 5.941], [-0.214, -12.368, 5.941], [-3.103, -9.793, 5.941], [-3.103, -4.868, 5.941], [-3.103, -14.718, 5.941], [-1.957, -8.294, 6.743], [-1.957, -3.369, 6.743], [-1.957, -13.219, 6.743], [-4.846, -8.944, 6.745], [-4.846, -4.019, 6.745], [-4.846, -13.869, 6.745], [-0.134, -6.412, 7.863], [-0.134, -1.486, 7.863], [-0.134, -11.336, 7.863], [-3.022, -5.902, 7.863], [-3.022, -0.977, 7.863], [-3.022, -10.827, 7.863], [-1.834, -7.395, 8.602], [-1.834, -2.47, 8.602], [-1.834, -12.32, 8.602], [-4.722, -9.843, 8.602], [-4.722, -4.918, 8.602], [-4.722, -14.768, 8.602], [-3.486, -8.388, 9.362], [-3.486, -3.463, 9.362], [-3.486, -13.313, 9.362], [-0.598, -8.849, 9.362], [-0.598, -3.924, 9.362], [-0.598, -13.774, 9.362], [-1.747, -6.422, 10.45], [-1.749, -1.485, 10.402], [-1.749, -11.338, 10.447], [-4.637, -5.901, 10.446], [-4.637, -0.979, 10.401], [-4.634, -10.816, 10.45], [-3.41, -7.369, 11.215], [-3.42, -2.464, 11.138], [-3.41, -12.303, 11.192], [-0.521, -9.869, 11.215], [-0.522, -4.936, 11.191], [-0.531, -0.001, 11.138], [-5.11, -8.34, 11.923], [-5.094, -3.424, 11.893], [-5.096, -13.282, 11.873], [-2.222, -8.899, 11.923], [-2.208, -3.956, 11.873], [-2.206, -13.816, 11.893], [-3.291, -6.411, 13.079], [-3.302, -1.533, 12.945], [-3.314, -11.429, 13.092], [-0.427, -5.812, 13.091], [-0.414, -0.932, 12.946], [-0.402, -10.828, 13.079], [-5.042, -7.273, 13.886], [-5.015, -2.339, 13.733], [-5.013, -12.375, 13.77], [-2.153, -9.966, 13.886], [-2.125, -4.866, 13.77], [-2.126, -0.127, 13.733], [-0.917, -8.417, 14.348], [-0.922, -3.284, 14.289], [-0.9, -13.452, 14.389], [-3.806, -8.822, 14.347], [-3.788, -3.788, 14.39], [-3.812, -13.96, 14.287], [-8.045, -24.934, 16.279], [-8.083, -21.831, 16.393], [-8.045, -18.999, 16.546], [-8.04, -15.964, 15.793], [-8.13, -27.764, 16.529], [-10.971, -24.957, 16.394], [-10.933, -21.854, 16.279], [-11.017, -19.024, 16.528], [-10.929, -16.05, 15.792], [-10.934, -27.789, 16.546], [-9.523, -23.402, 16.352], [-9.515, -20.371, 16.299], [-9.518, -17.501, 16.33], [-9.532, -14.534, 16.292], [-9.528, -26.347, 16.435], [-6.635, -23.386, 16.352], [-6.64, -20.44, 16.434], [-6.643, -17.48, 16.292], [-6.63, -14.512, 16.33], [-6.627, -26.417, 16.3], [-9.513, -26.33, 18.548], [-9.517, -23.402, 18.406], [-9.528, -20.444, 18.509], [-9.523, -17.442, 18.448], [-9.517, -14.582, 18.474], [-6.64, -26.344, 18.51], [-6.629, -23.386, 18.406], [-6.625, -20.458, 18.548], [-6.629, -17.432, 18.473], [-6.635, -14.572, 18.448], [-8.072, -24.865, 18.48], [-8.078, -21.925, 18.49], [-8.078, -18.942, 18.547], [-8.078, -16.009, 18.494], [-8.077, -27.846, 18.551], [-10.967, -24.863, 18.491], [-10.96, -21.923, 18.48], [-10.965, -18.942, 18.551], [-10.967, -16.005, 18.494], [-10.966, -27.846, 18.547], [-8.076, -24.872, 20.654], [-8.076, -21.917, 20.654], [-8.076, -18.962, 20.654], [-8.076, -16.007, 20.654], [-8.076, -27.826, 20.654], [-10.964, -24.872, 20.654], [-10.964, -21.917, 20.654], [-10.964, -18.962, 20.654], [-10.964, -16.007, 20.654], [-10.964, -27.826, 20.654], [-9.52, -23.394, 20.654], [-9.52, -20.439, 20.654], [-9.52, -17.484, 20.654], [-9.52, -14.529, 20.654], [-9.52, -26.349, 20.654], [-6.632, -23.394, 20.654], [-6.632, -20.439, 20.654], [-6.632, -17.484, 20.654], [-6.632, -14.529, 20.654], [-6.632, -26.349, 20.654], [-9.52, -26.349, 22.766], [-9.52, -23.394, 22.766], [-9.52, -20.439, 22.766], [-9.52, -17.484, 22.766], [-9.52, -14.529, 22.766], [-6.632, -26.349, 22.766], [-6.632, -23.394, 22.766], [-6.632, -20.439, 22.766], [-6.632, -17.484, 22.766], [-6.632, -14.529, 22.766], [-8.076, -24.872, 22.766], [-8.076, -21.917, 22.766], [-8.076, -18.962, 22.766], [-8.076, -16.007, 22.766], [-8.076, -27.826, 22.766], [-10.964, -24.872, 22.766], [-10.964, -21.917, 22.766], [-10.964, -18.962, 22.766], [-10.964, -16.007, 22.766], [-10.964, -27.826, 22.766]]}, "run_times": ["search of a film's placings with PET-MAD (152 atoms): 122 s on 16 vCPUs (AMD EPYC).", "r²SCAN+rVV10 relaxation of a slab, 5 runs (72 to 152 atoms): 42 to 954 s each on 16 vCPUs (AMD EPYC, Intel Xeon)."]}